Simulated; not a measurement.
{"formula": "NaLi2CuF6", "space_group": "R3", "property": "relaxed structure and formation energy", "method": {"name": "r²SCAN", "program": "dft", "known_error": "On oxides and halides in our tests, it missed measured formation enthalpies by 0.07 eV per atom and volumes by 1% on average. Its competing phases and elements may have used any of our builds. Put on one zero, their energies agreed within 0.13 meV per atom in nine of ten, but about one magnetic run in fifty ended in another state."}, "notes": ["A learned potential took the relaxation's first steps, and DFT finished it. No distortion of lower symmetry was looked for, except any that an order of spins or orbitals brings, so the crystal may be unstable against one.", "The hull is built from a list of measured and predicted phases of these elements, in the same method. Most of those were relaxed by a learned potential and then loosely by DFT, which in a few left the potential's cell as it was.", "In our tests the cohesive energies of 22 transition metals missed by 0.4 eV per atom on average, and a compound carries its elements' errors in proportion.", "A label such as Li1 counts that element's sites, in the structure's order.", "The formation energy is relative to bcc Na, bcc Li, fcc Cu and F₂ molecules.", "Our list of phases has no other structure of this formula, so none was compared.", "r²SCAN can choose the wrong magnetic order, or give one to a crystal that really has none."], "caution": "Some of these results are doubtful; see the notes after them.", "values": {"formation_energy_eV_per_atom": -2.566, "energy_above_hull_meV_per_atom": 13, "cohesive_energy_eV_per_atom": 3.91, "band_gap_eV": 2.21, "gap_is_direct": false, "least_direct_gap_eV": 2.59, "density_g_per_cm3": 3.37, "volume_Å3_per_atom": 10.55, "magnetic_order": "ferromagnetic", "kind_of_order_is_decided_in_this_method": true, "net_moment_μB_per_formula_unit": 2.0, "dimensions_of_bonding": 3, "is_polar": true, "nearest_neighbours_Å": {"Cu–F": 1.89, "Li–F": 1.91, "Na–F": 2.18}, "neighbours": {"Na": "6 F (3 at 2.18 and 3 at 2.31 Å) [NaF₆ octahedron, angles 80 to 102°]", "Li1": "6 F (3 at 1.91 and 3 at 2.17 Å) [LiF₆ octahedron, uneven bonds, angles 78 to 101°]", "Li2": "6 F (3 at 1.94 and 3 at 2.24 Å) [LiF₆ octahedron, uneven bonds, angles 69 to 103°]", "Cu": "6 F (3 at 1.89 and 3 at 1.90 Å) [CuF₆ octahedron, angles 85 to 95°]", "F1": "1 Cu at 1.90 Å, 2 Li at 1.94 and 2.17 Å and 1 Na at 2.31 Å", "F2": "1 Cu at 1.89 Å, 2 Li at 1.91 and 2.24 Å and 1 Na at 2.18 Å"}, "shortest_distances_of_other_pairs_Å": {"Na–Li": 2.86, "Li–Cu": 2.87, "Li–Li": 3.64, "Na–Cu": 3.64}, "lowest_mixture_of_other_formulas": [{"formula": "Li3CuF6", "space_group": "R3", "share_of_atoms": 0.667, "formation_energy_eV_per_atom": -2.603, "structure_is_from": "our own calculations"}, {"formula": "Na3CuF6", "space_group": "P2_1/c", "share_of_atoms": 0.333, "formation_energy_eV_per_atom": -2.532, "structure_is_from": "the Materials Project"}], "energy_above_that_mixture_meV_per_atom": 13}, "structure": {"cell": {"a": 5.096, "c": 14.07}, "sites": [["Na", "3a", 0, 0, 0], ["Li", "3a", 0, 0, 0.2031], ["Li", "3a", 0, 0, 0.7177], ["Cu", "3a", 0, 0, 0.5138], ["F", "9b", 0.0182, 0.3464, 0.1097], ["F", "9b", 0.0628, 0.7015, 0.2641]], "relaxed_in": "r²SCAN", "before_relaxation": {"source": "a calculated one from the Alexandria database", "space_group": "R3", "cell": {"a": 5.203, "c": 14.314}, "sites": [["Na", "3a", 0, 0, 0], ["Li", "3a", 0, 0, 0.2038], ["Li", "3a", 0, 0, 0.7185], ["Cu", "3a", 0, 0, 0.5155], ["F", "9b", 0.0178, 0.344, 0.1119], ["F", "9b", 0.0652, 0.7032, 0.2669]]}}, "notes_on_the_results": {"notes": ["The lowest orders that were compared lie within 1 meV per magnetic atom of each other, so in this method the crystal would order only below about 10 K, if at all, unless other pairs of spins couple more strongly.", "Through its 6 F, Na shares a face with 1 Li, edges with 3 Li, and corners with 3 Li and 6 Cu. Through its 6 F, Li1 shares a face with 1 Na, edges with 3 Cu, and corners with 3 Na and 6 Li (Li–F–Li 125 to 139°). Through its 6 F, Li2 shares a face with 1 Cu, edges with 3 Na, and corners with 6 Li (Li–F–Li 125 to 139°) and 3 Cu. Through its 6 F, Cu shares a face with 1 Li, edges with 3 Li, and corners with 6 Na and 3 Li.", "The band gap runs from the top of the valence bands at a point near k = (0, 0, 0.71) in the majority spin to the bottom of the conduction bands at a point near k = (0.21, 0.29, 0.95) in the other. The least direct gap within one spin lies at a point near k = (0.23, 0.29, 0.8). Here k is in the reciprocal axes of the conventional cell.", "Without a U, the gap in r²SCAN of a compound with moments on an open d shell can be several times too narrow."]}, "run_times": {"relaxation_and_ground_state": ["The learned potential PET-MAD, first guess at the structure, which DFT may not use (10 atoms): 15 s on 4 vCPUs (Intel Xeon).", "r²SCAN single point, 6 runs: from 10 s (10 atoms, 98 k-points, spin-polarised) to 13 s (20 atoms, 49 k-points, spin-polarised, light settings) on 4 vCPUs (Intel Xeon), summing to 69 s.", "r²SCAN single point, 5 runs (spin-polarised): from 5 s (20 atoms, 64 k-points, light settings) to 17 s (10 atoms, 8×8×8 k-mesh) on 16 vCPUs, summing to 55 s.", "r²SCAN relaxation (10 atoms, 98 k-points, spin-polarised, 5 steps): 14 s on 16 vCPUs (Intel Xeon).", "r²SCAN single point with band energies, 2 runs (10 atoms, 8×8×8 k-mesh, spin-polarised): 19 s (bands at 92 k-points) and 20 s (bands at 31 k-points) on 16 vCPUs (Intel Xeon).", "Together these used 34 vCPU-minutes."]}}